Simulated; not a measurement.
{"formula": "Cu3NbSe3S", "space_group": "R3m", "property": "piezoelectric response", "method": {"name": "r²SCAN, from the Berry phases and stresses of strained cells, the Born charges and the vibrations at Γ, at 0 K", "program": "dft", "known_error": "In our tests of r²SCAN on three crystals like wurtzite, d₃₃ was 2 to 20% from the measured one, and a soft crystal's coefficients, or those whose electrons' and atoms' parts largely cancel, can be much further off."}, "notes": ["The coefficients are the independent ones of one domain, in Voigt's notation, with x along a and y in the plane of a and b. e is for a held strain, and d for a free crystal. Both change sign in the inverted crystal.", "The remaining notes are on the crystal's structure and ground state.", "r²SCAN puts Cu's and Ag's filled d levels too high, so such a compound's gap is typically 0.6 to 1.1 eV too narrow, and can close."], "structure": {"cell": {"a": 7.883, "c": 9.884}, "sites": [["Cu", "9b", 0.1635, 0.8365, 0], ["Nb", "3a", 0, 0, 0.1702], ["Se", "9b", 0.1693, 0.8307, 0.2502], ["S", "3a", 0, 0, 0.9359]], "relaxed_in": "r²SCAN", "starting_structure": "a calculated one from the Open Quantum Materials Database"}, "values": {"largest_longitudinal_e_C_per_m2": 0.16, "largest_longitudinal_d_pC_per_N": 3.8, "largest_shear_d_pC_per_N": 5.8, "size_of_hydrostatic_d_pC_per_N": 0.6, "largest_longitudinal_g_mV_m_per_N": 60.7, "largest_thickness_coupling_k2_percent": 0.7, "largest_shear_thickness_coupling_k2_percent": 1.1, "largest_clamped_film_e31f_C_per_m2": 0.15, "largest_harvesting_figure_GPa": 0.34, "e_C_per_m2": {"e15": 0.07, "e22": 0.08, "e31": 0.06, "e33": -0.16}, "d_pC_per_N": {"d15": 3.2, "d22": 1.9, "d31": 1.6, "d33": -3.8}, "elastic_constants_GPa": {"C11": 75.4, "C12": 22.4, "C13": 25.1, "C33": 63.7, "C44": 29.6, "C14": 7.2}}, "ground_state": {"method": "r²SCAN", "program": "dft", "energy_above_hull_meV_per_atom": 0, "magnetic_order": "none"}, "notes_on_the_results": {"notes": ["The longitudinal e is largest in size along c, at −0.16 C/m². Of that, +0.06 comes from the electrons with the atoms held, and −0.22 from the atoms' shifts, to which the vibration at 416 cm⁻¹ (72% S and 26% Nb, by kinetic energy) gives −0.34.", "A plate's most nearly longitudinal thickness vibration has a coupling k² of up to 0.7%, with the plate's normal along c. Along it, the static permittivity with the cell held is 7.0, and the stiffness against stretching is 64 GPa. A shear thickness vibration's k² is up to 1.1%, with the normal along (x, y, z) = (0.00, 0.55, 0.84). Its motion is along (x, y, z) = (0.00, 0.82, −0.57), with an e of 0.12 C/m² in size and a stiffness at zero field of 20.7 GPa. The static permittivity along that normal is 7.0.", "In a film that its substrate holds in the plane, the transverse coefficient e₃₁,f, which is the charge on its faces for a stretch in the plane, is up to 0.15 C/m² in size, with the film's normal along (x, y, z) = (0.32, 0.80, 0.51). With that normal, e₃₁,f is −0.15 C/m² for a stretch along (x, y, z) = (−0.41, −0.37, 0.83), against −0.02 for one across that. Of the −0.15, +0.08 comes from the electrons with the atoms held, and −0.23 from the atoms' shifts, to which the vibration at 322 cm⁻¹ (56% Nb and 37% Se, by kinetic energy) gives −0.12. The harvesting figure e₃₁,f²/ε is up to 0.34 GPa, with the normal along (x, y, z) = (0.32, 0.80, 0.51), where the film's relative permittivity is 7.1.", "In size, the largest longitudinal d is 3.8 pC/N, along c. The largest voltage coefficient g of a plate with electrodes on its faces, which is d over the free crystal's permittivity, both along its normal, is 60.7 mV m/N, along c. The largest shear coefficient of any cut is 5.8 pC/N in size, with the field along (x, y, z) = (0.00, 0.57, 0.82), and the shear in a plane that contains the field. The hydrostatic coefficient, which is the polarisation that an equal pressure on all sides gives, is 0.6 pC/N in size. For a field along the polar axis, in whichever sense gives the larger result, the least of the three principal strain coefficients is −1.6 pC/N."]}, "run_times": {"this_property": ["r²SCAN DFPT Γ-point phonons, permittivity and Born charges with their ground state (8 atoms, 108 k-points, further k-points of its own for the field's response): 30 s on 16 vCPUs (AMD EPYC).", "r²SCAN single point with Berry-phase polarisation, 5 runs (8 atoms, 5×5×5 k-mesh): 16 to 25 s each on 4 vCPUs (AMD EPYC), summing to 1.9 min.", "Together these used 16 vCPU-minutes."]}}